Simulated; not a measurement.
{"fragment": "NH2", "formula": "H2N", "covered_by": "(EtCp)*, 3 in the cell, or 1.8 a nm²", "abbreviations": {"EtCp": "ethylcyclopentadienyl, C7H9"}, "face": "Ru(10-15)", "about": "Part of a network of reactions for the thermal atomic layer deposition of Ru on itself. The slab was cut from the crystal at rev-vdW-DF2's lattice (a = 2.711, c = 4.276 Å), and is 7.2 Å thick, with its lowest 50% of atoms held. It has narrow (0001) terraces, between steps of both close-packed sorts. In rev-vdW-DF2's tests of this slab with Cl, CO and an adatom, a finer k-mesh than the energies' moved an energy of adsorption by up to 0.01 eV (0.6%), a wider cell (where the site was the same) by 0.01 eV (0.6%), and more held layers by 0.13 eV (7.0%), where the percentages are of those energies' mean size.", "method": "Plane-wave PAW DFT in our DFT code. rev-vdW-DF2 made the structures and vibrations, from starts that learned potentials proposed, and r²SCAN+rVV10, optB88-vdW and RPBE are single points on those structures. optB88-vdW is close kin to rev-vdW-DF2, so their agreement shows little. RPBE has no dispersion, so it binds large fragments too weakly, to the slab and to each other. A star marks what is adsorbed. Energies are electronic, with no zero-point energy unless they say so. PET-MAD ran with D3 dispersion. The slab is Ru100, with its lowest 50 atoms held, in a cell of 1.69 nm² by 25 Å, with a dipole correction. Its k-mesh is 2×2 shifted for structures and 2×2 shifted for energies, which are extrapolated from a Gaussian smearing of 0.2 eV. Each energy had a search for lower electronic states. rev-vdW-DF2's also tested for a magnet, and the other methods have spin only where it found one. In a bond or a structure the slab's atoms are marked (s) and the layer's (l), and z is from the slab's highest atom under the layer alone. Atoms count as bonded within 1.22 times the sum of their covalent radii plus 0.1 Å, and hollows of different stacking aren't told apart. Wavenumbers are with the slab held still, so by the reduced mass the stretch of a bond to one of its atoms is too low, by up to about half where that atom is much the lighter. The layer is held still too, so the stretch of a heavy atom's bond to one of its light atoms can be several times too low. The layer's copies are spectators, and whatever the equation names is added to them. Every structure has that same count, which stay whole on the slab but are arranged anew, and its energy is taken against the layer alone, as its own search arranged it, which needn't be the lowest way. What is added can squeeze the spectators into the rest of a small cell, which can cost more than on a wide face at this coverage. Only a metal atom that is added, bare or in a complex, may bond to spectators, and not if one of its ligands is their like. Any other bond to one counts as another species, and so as another step. Whether such a layer would form, or last at a process's temperature, isn't tested here.", "the_layer_alone_in_rev-vdW-DF2": {"copies_by_their_bonds": {"C to 1 Ru (×4)": 2, "C to 1 Ru (×5)": 1}}, "known_errors": ["Against 9 binding energies of H, O and small molecules on Ru, Rh and Ir, derived from measurements, the mean absolute error was 0.33 eV (29% of the mean size) in rev-vdW-DF2, 0.49 (43%) in r²SCAN+rVV10, 0.33 (29%) in optB88-vdW and 0.29 (25%) in RPBE. In rev-vdW-DF2, all of them were too strong. RPBE's error is mostly that of NH₃ and two alkanes, which it binds too weakly or not at all. In rev-vdW-DF2, 7 differences between them of over 0.2 eV (0.61 on average) were 25% off, and 100% had the right sign. So rev-vdW-DF2 missed our pass mark (0.2 eV and 25%, with differences under 50% off and 85% right in sign). Trends between faces are barely tested. No measured case had a halogen, a precursor or a large ligand, or was on Mo or a compound.", "That check is of clean faces. Among spectators only two values were checked, water's binding among O on Ru and CO's barrier to burning among O on Rh (with 0.44 of a layer, against the measured 0.5), and the mean absolute error was 0.18 eV (20% of the mean size) in rev-vdW-DF2, 0.33 (37%) in r²SCAN+rVV10, 0.18 (21%) in optB88-vdW and 0.27 (30%) in RPBE. These are too few for a pass.", "A lower arrangement may exist. A fragment that is no step's reactant has seldom had such a start.", "Of 161 random states and tops on covered faces, a search twice as long from another seed found one lower by over 0.1 eV for 29 (18%), by 1.12 eV at most, and only a higher one for 25. It found one for 1 of the 2 that had none.", "In 14 random cases with no spin in the narrower cells, VASP's r²SCAN+rVV10 gave the saddles' heights over their two ends within 0.008 eV of this program's on average (1.0% of their mean size), and 0.04 eV at worst."], "search": "The learned potential PET-MAD relaxed 66 starts, and then 32 changes to the lowest. Some were set aside, as it bonded to a spectator (5 starts); a spectator broke up (4 starts). Another learned potential relaxed the lowest again. DFT relaxed 4 of the proposed structures.", "reaction": "NH3(g) → NH2* + 0.5 H2(g)", "its_energy_eV": {"covered": {"rev-vdW-DF2": -1.13, "r²SCAN+rVV10": -1.23, "optB88-vdW": -1.11, "RPBE": -0.57, "range": "0.66 eV, 65% of their mean size (0.12 eV without RPBE)", "signs": "agree"}, "clean": {"rev-vdW-DF2": -1.28, "r²SCAN+rVV10": -1.37, "optB88-vdW": -1.29, "RPBE": -0.83}}, "rise_from_the_clean_face_eV": {"rev-vdW-DF2": 0.15, "r²SCAN+rVV10": 0.14, "optB88-vdW": 0.17, "RPBE": 0.26, "range": "0.12 eV, 67% of their mean size (0.03 eV without RPBE)", "signs": "agree"}, "in_rev-vdW-DF2": {"bonded": "N to 2 Ru", "bonded_on_the_clean_face": "N to 2 Ru", "bonds_to_the_slab_Å": {"N1–Ru(s)": [2.09, 2.09]}, "own_bonds_Å": {"N1–H2": 1.02, "N1–H3": 1.02}, "bader_charge_e": -0.36, "bader_charges_e": {"N1": -1.08, "H2": 0.36, "H3": 0.36}, "work_function_eV": {"the_layer_alone": 3.8, "with_it": 3.62}, "wavenumbers_cm-1": "114 342 450 576 666 688 1467 3344 3436", "to_the_nearest_spectators_Å": ["H2–H(l) 2.46", "H3–H(l) 3.57", "N1–H(l) 3.67"], "structure_Å": "N1 0.00 0.00 1.56; H2 -0.79 -0.41 2.07; H3 0.67 0.39 2.23; Ru(s) -0.58 1.29 0.02; Ru(s) 0.77 -1.19 0.02; H(l) -1.50 -2.73 1.66; H(l) 3.51 2.49 1.72; H(l) 2.57 -2.48 2.41"}, "notes": ["Some of the clean face's values are from a cell of another width."], "run_times": ["a search for a fragment's layers with the learned potential PET-MAD (260 atoms): 8,901 s on 16 vCPUs (AMD EPYC).", "anneals by molecular dynamics, and relaxations with a learned potential, and not DFT (148 atoms): 145 s on one shared H100.", "relaxations with a learned potential, and not DFT, 2 runs (148 to 151 atoms): 2 s each on one shared H100.", "rev-vdW-DF2 relaxation of a slab in our DFT code, 8 runs (148 to 151 atoms): 404 to 1,076 s each on 16 vCPUs (AMD EPYC, Intel Xeon).", "rev-vdW-DF2 single point on a slab in our DFT code, with a search for lower electronic states, 4 runs (148 to 151 atoms): 83 to 1,580 s each on 16 vCPUs (AMD EPYC, Intel Xeon).", "a search for a fragment's poses with the learned potential PET-MAD (103 atoms): 119 s on 16 vCPUs (AMD EPYC).", "a search for a fragment's poses among spectators with the learned potential PET-MAD (151 atoms): 1,103 s on 16 vCPUs (Intel Xeon).", "r²SCAN+rVV10 single point on a slab in our DFT code, with a search for lower electronic states, 2 runs (148 to 151 atoms): 333 to 522 s each on 16 vCPUs (AMD EPYC).", "optB88-vdW single point on a slab in our DFT code, with a search for lower electronic states, 2 runs (148 to 151 atoms): 150 to 184 s each on 16 vCPUs (Intel Xeon).", "RPBE single point on a slab in our DFT code, with a search for lower electronic states, 2 runs (148 to 151 atoms): 186 to 281 s each on 16 vCPUs (Intel Xeon).", "rev-vdW-DF2 force constants of an adsorbate by finite differences in our DFT code (151 atoms): 1,489 s on 16 vCPUs (Intel Xeon)."]}